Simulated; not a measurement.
{"reaction": "Zn(acac)2 + NH3 → Zn(NH2)(acac) + Hacac", "what": "Exchange of acac in bis(acetylacetonato)zinc with NH3, in the gas", "ligands": {"acac": "acetylacetonato", "NH2": "amido"}, "about": "Each species is calculated as one uncharged molecule in vacuum, in its lowest form found, whatever its form in a real solid, liquid or vapour. Molecules are chosen to fill series, and some have never been made.", "series": ["Exchange of acac in M(acac)2 with NH3, in the gas", "Exchange of X in ZnX2 with NH3, in the gas", "Exchange of acac in Zn(acac)2 with a co-reactant, in the gas"], "method": {"program": "The DFT code, in Gaussian basis sets, with all electrons and scalar relativity (X2C).", "structures": "Shapes, conformers and spins were searched with the learned potential OrbMol-v2. The lowest few of each spin were then relaxed in PBE0-D3(BJ), which also gave the harmonic vibrations. That used x2c-TZVPPall on C and H, and the energies' basis on other atoms.", "energies": "Single points on those structures, each with a search for lower electronic states, in x2c-TZVPPall (quadruple zeta from K on) with added diffuse functions, and with no counterpoise correction. Open shells are unrestricted, and so is a singlet where that lowers it. Each species has the spin that is lowest in ωB97M-V, which is the main method. ωB97M(2) is a double hybrid.", "CCSD(T)": "On restricted Hartree–Fock orbitals, in x2c-TZVPPall, plus MP2's change on going to x2c-QZVPPall with added diffuse functions. Hf to Hg instead have cc-pwCVTZ-PP and cc-pwCVQZ-PP, with core potentials. The valence is correlated, with any shells just under it, and the rest is frozen. It isn't extrapolated to a complete basis.", "thermal_terms": "An ideal gas at 1 bar, of rigid rotors with PBE0-D3(BJ)'s unscaled harmonic vibrations. The entropy of modes under about 100 cm⁻¹ is damped by Grimme's formula. Only one conformer counts, so entropies and free energies of floppy molecules are rough. All the methods share these terms, and the spin–orbit shift.", "charges_and_bond_orders": "Intrinsic charges and spin populations come from the DFT code's own form of intrinsic atomic orbitals, and bond orders are Wiberg–Mayer indices in similar orbitals.", "spin_orbit_coupling": "Only degenerate radicals' first-order lowering is counted, from their PBE0 orbitals, or for a free atom from the DFT code's built-in PBE atom."}, "check_against_measurements": "This reaction counts as unchecked, as the check had too few cases like it. On 30 measured exchange enthalpies (nearly all the mean, per ligand, of replacing all of a centre's halides, methyls or hydrides with HF or water), ωB97M-V is off by a mean of 5 kJ/mol (11%), and passes the marks that were set beforehand.", "check_of_the_search": "Of 139 random reactions that were searched again, with 2.5 times the effort and other random starts, 0 of 263 species and 2 of 32 saddles came out over 4 kJ/mol lower. The largest fall in a barrier was 41 kJ/mol (13%). The reaction enthalpies moved by a mean of 0.1 kJ/mol (0.04%). That leaves out 1 whose repeat hadn't ended.", "products_less_reactants": {"enthalpy_at_298_K_kJ_per_mol": {"ωB97M-V": 112.3, "PBE0-D3(BJ)": 107.6, "r²SCAN-D4": 112.8, "ωB97M(2)": 115.9, "CCSD(T)": 123.6}, "agreement": "The 5 values agree on its sign. They span 16 kJ/mol, or 14% of ωB97M-V's.", "its_parts_kJ_per_mol": {"ωB97M-V electronic energy": 114.3, "spin–orbit shift": 0.0, "PBE0-D3(BJ) zero-point energy": 1.9, "heating to 298 K": -3.9}, "PBE0-D3(BJ)_entropy_at_298_K_J_per_mol_K": 60, "ωB97M-V_Gibbs_energy_at_1_bar_kJ_per_mol": {"298 K": 94, "500 K": 81, "700 K": 67}, "D3(BJ)_dispersion's_part_of_PBE0's_value_kJ_per_mol": 5.9}, "barrier": {"path": "One step, in the reactant's spin, in which one molecule of the co-reactant binds to the centre, and passes a hydrogen to the leaving ligand's donor atom. No other mechanism was searched, and one may be faster. Any complex of the two reactants isn't calculated here. Where a Lewis acid meets a base such as NH3 or H2O, the barrier from their complex can be higher by 100 kJ/mol or more.", "no_result": "In 32 tries the learned potential OrbMol-v2 found no saddle point that joins these reactants and products. That doesn't show that there is none."}, "species": [{"species": "Zn(acac)2", "name": "bis(acetylacetonato)zinc", "formula": "C10H14O4Zn", "spin": "singlet", "starts_relaxed": {"by the learned potential": 32, "by DFT, until clearly higher": 1}, "in_PBE0-D3(BJ)": {"bonds_to_the_centre": [{"ligand": "acac", "count": 2, "binds": "by 2 of its 2 possible donor atoms", "distances_Å": {"Zn–O": [1.937, 1.938]}, "sum_of_those_bonds'_orders": 0.42, "ligand's_intrinsic_charge_e": -0.77}], "angles_degrees": {"O–Zn–O": [97, 116]}, "centre's_charge_e": {"intrinsic": 1.53, "Bader": 1.39}, "dipole_moment_D": 0.0, "highest_filled_level_eV": -6.66, "orbital_gap_eV": 5.4, "zero_point_energy_kJ_per_mol": 592.5, "entropy_at_298_K_J_per_mol_K": 556, "strongest_harmonic_infrared_bands_[cm⁻¹,km/mol]": [[1449, 467], [1474, 150], [1509, 410], [1575, 941], [1645, 1249]], "atoms_Å": "Zn 0.000 0.000 0.000; C -3.290 -1.869 1.816; C -2.188 -0.886 1.556; O -1.479 -1.131 0.536; C -2.027 0.196 2.430; C -1.056 1.200 2.333; C -1.033 2.287 3.365; O -0.166 1.290 1.436; H -2.858 -2.865 1.930; H -3.947 -1.903 0.944; H -3.874 -1.622 2.700; H -2.718 0.263 3.258; H -1.147 3.251 2.867; H -1.812 2.171 4.115; H -0.056 2.292 3.852; C 3.704 -1.571 -1.196; C 2.396 -0.840 -1.245; O 1.721 -0.873 -0.173; C 2.026 -0.195 -2.431; C 0.846 0.528 -2.646; C 0.616 1.155 -3.988; O -0.078 0.715 -1.800; H 4.316 -1.150 -0.395; H 3.518 -2.616 -0.940; H 4.250 -1.519 -2.135; H 2.716 -0.262 -3.259; H 0.484 2.231 -3.859; H 1.431 0.969 -4.685; H -0.316 0.767 -4.406"}}, {"species": "NH3", "name": "ammonia", "formula": "H3N", "smiles": "N", "spin": "singlet"}, {"species": "Zn(NH2)(acac)", "name": "(acetylacetonato)(amido)zinc", "formula": "C5H9NO2Zn", "spin": "singlet", "starts_relaxed": {"by the learned potential": 32, "by DFT, until clearly higher": 1}, "in_PBE0-D3(BJ)": {"bonds_to_the_centre": [{"ligand": "NH2", "count": 1, "distances_Å": {"Zn–N": 1.82}, "bond_order": 0.59, "relaxed_force_constant_N_per_m": 281, "ligand's_intrinsic_charge_e": -0.68}, {"ligand": "acac", "count": 1, "binds": "by 2 of its 2 possible donor atoms", "distances_Å": {"Zn–O": [1.929, 1.929]}, "sum_of_those_bonds'_orders": 0.42, "ligand's_intrinsic_charge_e": -0.76}], "angles_degrees": {"N–Zn–O": [132], "O–Zn–O": [95]}, "centre's_charge_e": {"intrinsic": 1.45, "Bader": 1.23}, "dipole_moment_D": 3.49, "highest_filled_level_eV": -6.34, "orbital_gap_eV": 4.84, "zero_point_energy_kJ_per_mol": 362.2, "entropy_at_298_K_J_per_mol_K": 441, "strongest_harmonic_infrared_bands_[cm⁻¹,km/mol]": [[406, 126], [1445, 266], [1501, 142], [1579, 506], [1654, 546]], "atoms_Å": "Zn 0.000 0.000 0.000; N 0.214 -1.361 1.189; H 0.979 -2.000 1.036; H -0.603 -1.902 1.431; C 2.085 2.572 -2.586; C 0.954 1.978 -1.804; O 1.255 0.964 -1.104; C -0.315 2.558 -1.892; C -1.458 2.112 -1.221; C -2.752 2.840 -1.417; O -1.511 1.117 -0.436; H 1.782 3.439 -3.168; H 2.494 1.810 -3.253; H 2.884 2.854 -1.897; H -0.421 3.423 -2.530; H -2.659 3.686 -2.095; H -3.498 2.143 -1.804; H -3.114 3.188 -0.447"}}, {"species": "Hacac", "name": "acetylacetone (enol)", "formula": "C5H8O2", "smiles": "CC(=O)/C=C(/C)O", "spin": "singlet"}], "run_times": ["search over shapes, conformers and spins, with the learned potential OrbMol-v2, 4 runs (4 to 29 atoms): 11 to 262 s each on 4 vCPUs (AMD EPYC, Intel Xeon).", "PBE0-D3(BJ) relaxations and vibrations, in the DFT code (29 atoms): 352 s on 16 vCPUs (AMD EPYC).", "single points in four functionals, with PBE0's charges and bond orders, in the DFT code (29 atoms): 192 s on 16 vCPUs (AMD EPYC).", "PBE0-D3(BJ) relaxations and vibrations, in the DFT code, 2 runs (4 to 15 atoms): 7 to 47 s each on 4 vCPUs (AMD EPYC).", "single points in four functionals, with PBE0's charges and bond orders, in the DFT code, 2 runs (4 to 15 atoms): 15 to 66 s each on 4 vCPUs (AMD EPYC).", "PBE0-D3(BJ) relaxations and vibrations, in the DFT code (18 atoms): 201 s on 8 vCPUs (AMD EPYC).", "single points in four functionals, with PBE0's charges and bond orders, in the DFT code (18 atoms): 126 s on 8 vCPUs (AMD EPYC).", "CCSD(T) in a triple-zeta basis, and MP2 in a quadruple-zeta one, in the DFT code (29 atoms): 56 s on one H200.", "CCSD(T) in a triple-zeta basis, and MP2 in a quadruple-zeta one, in the DFT code (4 atoms): 3 s on 4 vCPUs (AMD EPYC).", "CCSD(T) in a triple-zeta basis, and MP2 in a quadruple-zeta one, in the DFT code, 2 runs (15 to 18 atoms): 54 to 565 s each on 16 vCPUs (AMD EPYC).", "search for the saddle point, with the learned potential OrbMol-v2 (33 atoms): 1,625 s on 4 vCPUs (AMD EPYC)."]}